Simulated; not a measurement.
{"formula": "NiTe4O12", "space_group": "P1", "property": "surface energy and band edges", "of": {"face": "(0 0 1)", "terminations": ["2 O, with 2 Te at 0.69 Å beneath it as cut", "Ni, with O at 0.44 Å beneath it as cut"]}, "method": {"name": "r²SCAN+U (U = 2.4 eV on Ni) on a slab", "program": "dft"}, "notes": ["The cut breaks 10.8 Ni–O (2.02 to 2.05 Å) and 7.2 Te–O (2.20 to 2.34 Å) bonds per nm², for the two new faces together.", "The slab's two sides differ, so its energy and stress are their means, and any pair of numbers is in the order of the terminations.", "With a U, the d or f electrons at a face may have several states, and no other was sought.", "The slab is bare and stoichiometric. A learned potential (PET-OMat) chose its cut.", "The values leave out spin–orbit coupling.", "The remaining notes are on the crystal's structure and ground state.", "In our tests on oxides of divalent Mn or Ni, the gap in r²SCAN with a U was mostly too narrow, by up to 1.8 eV.", "r²SCAN+U can choose the wrong magnetic order, or give one to a crystal that really has none."], "caution": "Some of these results are doubtful; see the notes after them.", "values": {"mean_surface_energy_J_per_m2": null, "ionisation_energy_eV": null, "electron_affinity_eV": null}, "structure": {"cell": {"a": 5.043, "b": 5.523, "c": 7.533, "alpha": 84.01, "beta": 89.8, "gamma": 89.4}, "sites": [["Ni", "1a", -0.0008, 0.0019, 0.0007], ["Te", "1a", 0.0099, 0.3954, 0.6948], ["Te", "1a", 0.0235, 0.4051, 0.2242], ["Te", "1a", 0.4992, 0.8822, 0.6976], ["Te", "1a", 0.5105, 0.8741, 0.2154], ["O", "1a", 0.1258, 0.3436, 0.9294], ["O", "1a", 0.1802, 0.0167, 0.2432], ["O", "1a", 0.2054, 0.6895, 0.6274], ["O", "1a", 0.3004, 0.1798, 0.6201], ["O", "1a", 0.3651, 0.5568, 0.2704], ["O", "1a", 0.3626, 0.8589, 0.942], ["O", "1a", 0.6372, 0.8965, 0.4552], ["O", "1a", 0.686, 0.1556, 0.1241], ["O", "1a", 0.7066, 0.5879, 0.767], ["O", "1a", 0.806, 0.0743, 0.7616], ["O", "1a", 0.8228, 0.7072, 0.1313], ["O", "1a", 0.8693, 0.41, 0.4631]], "relaxed_in": "r²SCAN+U (U = 2.4 eV on Ni)", "starting_structure": "a calculated one from the Alexandria database", "slab": {"atoms": 51, "thickness_A": 22.5, "surface_cell": {"a": 5.04, "b": 5.52, "gamma": 89.4}}}, "ground_state": {"method": "r²SCAN+U", "program": "dft", "energy_above_hull_meV_per_atom": 108, "magnetic_order": "ferromagnetic", "kind_of_order_is_decided_in_this_method": false}, "notes_on_the_results": {"notes": ["As cut, the slab has an electric field inside, from a polar cut or from charge that passes between its sides, and it wasn't relaxed. Another termination of this face needn't have one. Such a field tilts a slab's levels, and makes its energy depend on its thickness. So its figures are unreliable, and none is given as a value.", "The remaining notes are on the crystal's structure and ground state.", "The magnetic order is undecided, since the lowest states are too close to rank with confidence."], "on_the_method": {"known_error": "None applies, since it gives no value."}}, "run_times": {"this_property": ["The learned potential PET-OMat, first guess at the structure, which DFT may not use (17 atoms): 10 s on 4 vCPUs (Intel Xeon).", "The learned potential PET-OMat, screening and relaxations of candidate slabs, 7 runs: from 71 s (at most 96 atoms, 1 face) to 5.3 min (at most 96 atoms, 13 faces) on 16 vCPUs, summing to 17 min.", "r²SCAN+U single point, 39 runs (spin-polarised): from 15 s (17 atoms, 144 k-points) to 57 min (102 atoms, 56 k-points, cell with vacuum) on 16 vCPUs, summing to 7.2 h.", "r²SCAN+U relaxation in a fixed cell, 6 runs (spin-polarised, cell with vacuum): from 2.6 min (51 atoms, 15 k-points, 7 steps) to 22 min (102 atoms, 25 k-points, 5 steps) on 16 vCPUs, summing to 66 min.", "r²SCAN+U single point with band energies, 3 runs (spin-polarised): from 44 s (17 atoms, 96 k-points, bands at 1 k-point) to 20 min (85 atoms, 77 k-points, bands at 29 k-points, cell with vacuum) on 16 vCPUs, summing to 30 min.", "r²SCAN+U single point with band energies (17 atoms, 32 k-points, bands at 1 k-point, spin-polarised): 49 s on 4 vCPUs (Intel Xeon).", "HSE06 single point (17 atoms, 32 k-points, spin-polarised): 51 s on 16 vCPUs (AMD EPYC).", "HSE06 single point, 2 runs (spin-polarised, cell with vacuum): 6.3 min (68 atoms, 9 k-points) and 17 min (51 atoms, 12 k-points) on 16 vCPUs.", "Together these used 153 vCPU-hours.", "These runs were for 10 cuts of its faces together."]}}